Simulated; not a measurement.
{"formula": "CuAg4In", "space_group": "P4/mmm", "property": "plasma frequency and Fermi velocity", "method": {"name": "r²SCAN", "program": "The DFT code and BoltzTraP2 26.3.1", "known_error": "In our tests on 28 metals, its plasma frequencies missed the measured ones by 13% in the median and were mostly too high, most of all in the magnets Fe and FeSn, at 1.7 and 2.6 times the measured."}, "notes": ["BoltzTraP2 interpolated the bands from 1224 irreducible k-points. The sums over the Fermi surface are at 300 K, without spin–orbit coupling. The plasma frequency is Drude's, unscreened. All electrons are taken to have one mean free path λ, which isn't calculated. Correlations that make electrons heavier are left out."], "caution": "The crystal's structure or ground state is in some doubt; see the notes after the results.", "structure": {"cell": {"a": 3.009, "c": 11.413}, "sites": [["Cu", "1a", 0, 0, 0], ["Ag", "2g", 0, 0, 0.3116], ["Ag", "2h", 0.5, 0.5, 0.1398], ["In", "1d", 0.5, 0.5, 0.5]], "relaxed_in": "r²SCAN", "starting_structure": "a calculated one from the Alexandria database"}, "values": {"plasma_frequency_eV": 8.12, "rms_fermi_velocity_1e5_m_per_s": 12.3, "resistivity_times_mean_free_path_1e-16_ohm_m2": 9.58, "lowest_plasma_frequency_eV": 7.77, "highest_plasma_frequency_eV": 8.29, "resistivity_times_mean_free_path_along_best_axis_1e-16_ohm_m2": 9.03, "resistivity_times_mean_free_path_along_worst_axis_1e-16_ohm_m2": 10.9}, "ground_state": {"method": "r²SCAN", "program": "dft", "energy_above_hull_meV_per_atom": 82, "magnetic_order": "none"}, "notes_on_the_results": {"notes": ["The plasma frequency is 8.29 eV in the ab plane and 7.77 along c, with a root mean square of 8.12. On their own k-mesh, these sums have 0.29 states per eV and atom at the Fermi level.", "The resistivity times λ is 9.03 × 10⁻¹⁶ Ω m² in the ab plane and 10.9 along c, with a harmonic mean of 9.58.", "The remaining notes are on the crystal's structure and ground state.", "The crystal's relaxation moved far from the starting structure."]}, "run_times": {"this_property": ["r²SCAN single point with band energies, 5 runs (6 atoms, 486 k-points): from 13 s (bands at 84 k-points) to 31 s (bands at 320 k-points) on 4 vCPUs (Intel Xeon), summing to 1.9 min.", "r²SCAN single point with band energies, 2 runs (6 atoms, 486 k-points): 6 s (bands at 480 k-points) and 9 s (bands at 1,224 k-points) on 16 vCPUs (AMD EPYC).", "BoltzTraP2, band interpolation and Boltzmann transport, 4 runs (6 atoms, 6 bands): from 10 s (84 irreducible k-points) to 20 s (1,224 irreducible k-points) on 4 vCPUs (Intel Xeon), summing to 53 s.", "Together these used 15 vCPU-minutes."]}}